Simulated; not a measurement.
{"material": "amorphous Ti₀.₇Zr₀.₃O₂ on GaN", "family": "amorphous insulators on GaN and silicon carbide", "design": {"channel": "GaN", "host": "Ti", "guest": "Zr", "share": 0.3, "nitrogen": 0}, "what": "one cell of amorphous Ti₀.₇Zr₀.₃O₂", "formula": "Ti24Zr10O68", "method": "Quenched from the melt with the learned potential PET-MAD, which also gave the vibrations, and relaxed with its cell in r²SCAN (our DFT code). The gap with vibrations is from one snapshot, so its difference from the gap at rest is noisy. A gap is at Γ. It passes over one filled level for every 20 anions, and up to as many empty ones that are spread over fewer than ten atoms. The number of empty levels that are passed over is 0 in r²SCAN, 0 in HSE06, and in dielectric-dependent PBE0 0 at rest and 3 in the snapshot. So those four gaps may not all end on the same level. With no empty level passed over in each, and the same filled ones, the gaps would be 3.37, 4.56, 5.15 and 4.77 eV. Our DFT code is version 0.2.0, and VASP is version 6.6.1, in our patched build r10. PET-MAD gives forces in two ways, as the gradient of its energy and by a quicker direct prediction, which needn't agree with it. This cell was quenched with the gradient, and the glasses in the method's own check against measurements with the direct forces. The optical permittivity is from r²SCAN in VASP.", "check_against_measurements": {"summary": "Barriers for holes were compared with 18 photoemission values from three groups, mostly of simple oxides on GaN. A change of insulator within one group's values was 0.63 eV off, against 1.03 eV for predicting no change, but among the metal oxides alone it was hardly better than predicting no change. Barriers for electrons failed the same check (1.6 eV off, no better than no change), and oxynitrides, the interface's own dipole and the other properties are unchecked.", "properties": {"barrier for holes": {"bar": "missed, with an error in a change of 0.63 eV, where 0.5 was allowed and predicting no change gives 1.03", "least_change_taken_as_resolved": "0.65 eV"}}, "failed": {"barrier for electrons": "an error in a change of 1.63 eV, against a bar of 0.50 and 1.60 for predicting no change"}}, "known_limit": "Against 12 measured cases on GaN and SiC, ten of this method's conduction edges were within about 0.8 eV, as often high as low. MgO's was about 3 eV too low, and that of an oxide of Al and Ti 1.5 eV too high. So a change in the barrier for electrons between insulators was no better than predicting none.", "caveats": ["By our own rule, a cell is partly crystallised if its cations' strongest Bragg peak is over half a perfect crystal's. Glassy ones have 0.15 to 0.4 of it, and some lie between.", "The hybrid's gaps of these glasses can miss those of real films by about 2 eV either way. Silica's is 9.9 eV against a measured 8.9 (Afanas'ev and Stesmans, 2000), and MgO's barriers on GaN are 2.3 eV for holes and 0.1 for electrons, against a measured 1.2 and 2.8 (Supardan and colleagues, 2019)."], "quench_ps": 13.8, "partly_crystallised": false, "density_g_cm3": 3.646, "optical_permittivity_zz": 4.314, "gap_ev": {"r2scan": 3.368, "hse06": 4.561, "dielectric_dependent_pbe0": 5.153, "dielectric_dependent_pbe0_with_vibrations": 5.12}, "cations": {"Ti": {"anions_around": 4.958, "median_bond_angstrom": 1.882}, "Zr": {"anions_around": 6.3, "median_bond_angstrom": 2.114}}, "largest_force_left_ev_angstrom": 0.059, "structure_from_learned_potential": {"lattice_angstrom": [[11.289, 0.0, 0.0], [0.0, 11.289, 0.0], [0.0, 0.0, 11.289]], "sites_fractional": [["O", 0.5428, 0.2155, 0.3433], ["O", 0.2135, 0.2527, 0.8895], ["O", 0.0698, 0.0006, 0.5478], ["O", 0.0899, 0.8023, 0.241], ["Ti", 0.0309, 0.1417, 0.4473], ["Zr", 0.6232, 0.7141, 0.0411], ["O", 0.6963, 0.5486, 0.6366], ["Ti", 0.9442, 0.5634, 0.4339], ["O", 0.8555, 0.4693, 0.7861], ["O", 0.4233, 0.0334, 0.5318], ["Ti", 0.7291, 0.8788, 0.2623], ["O", 0.2582, 0.9968, 0.6994], ["Zr", 0.2281, 0.7131, 0.3255], ["O", 0.3802, 0.8411, 0.8376], ["O", 0.9577, 0.4832, 0.2929], ["Ti", 0.4406, 0.5695, 0.8584], ["Ti", 0.2464, 0.2756, 0.5742], ["Ti", 0.7598, 0.2322, 0.5212], ["O", 0.6511, 0.8035, 0.5665], ["Ti", 0.9478, 0.8914, 0.7348], ["O", 0.3459, 0.2073, 0.684], ["Zr", 0.7543, 0.9386, 0.5311], ["O", 0.6368, 0.9571, 0.3729], ["Ti", 0.0692, 0.9754, 0.1656], ["O", 0.7931, 0.3494, 0.4104], ["O", 0.3261, 0.4544, 0.979], ["O", 0.7851, 0.5931, 0.4288], ["O", 0.2936, 0.5636, 0.7899], ["O", 0.5277, 0.4429, 0.8103], ["O", 0.0556, 0.6821, 0.4315], ["O", 0.6372, 0.345, 0.5709], ["O", 0.98, 0.6151, 0.0393], ["O", 0.2248, 0.9773, 0.1406], ["Ti", 0.5054, 0.9248, 0.8823], ["O", 0.0642, 0.253, 0.5667], ["O", 0.9204, 0.3501, 0.0789], ["O", 0.9427, 0.0188, 0.8521], ["O", 0.4366, 0.0852, 0.8636], ["O", 0.6602, 0.7464, 0.2095], ["O", 0.1837, 0.3837, 0.6895], ["Zr", 0.685, 0.3952, 0.7495], ["Ti", 0.556, 0.3183, 0.2282], ["Ti", 0.2731, 0.4584, 0.1302], ["Ti", 0.3728, 0.9224, 0.1705], ["O", 0.4759, 0.9122, 0.0504], ["O", 0.6564, 0.2076, 0.7678], ["O", 0.7737, 0.9644, 0.1416], ["Zr", 0.5224, 0.1186, 0.6877], ["O", 0.7419, 0.5976, 0.9986], ["Ti", 0.5154, 0.0646, 0.4019], ["Zr", 0.0606, 0.2519, 0.0023], ["O", 0.3655, 0.7822, 0.2453], ["O", 0.5502, 0.2498, 0.0768], ["O", 0.5202, 0.57, 0.4986], ["O", 0.2219, 0.1427, 0.4684], ["O", 0.8693, 0.8076, 0.8385], ["O", 0.2201, 0.8567, 0.4509], ["O", 0.2975, 0.567, 0.3925], ["Ti", 0.2815, 0.115, 0.826], ["Ti", 0.0838, 0.7191, 0.0852], ["O", 0.1979, 0.0095, 0.912], ["O", 0.9961, 0.2437, 0.317], ["O", 0.3981, 0.4059, 0.2325], ["Ti", 0.2208, 0.4311, 0.8462], ["O", 0.9048, 0.8397, 0.5798], ["O", 0.1978, 0.605, 0.1677], ["O", 0.3534, 0.3573, 0.4881], ["O", 0.6419, 0.1079, 0.5382], ["Ti", 0.589, 0.666, 0.6177], ["Zr", 0.9953, 0.3735, 0.7015], ["O", 0.7654, 0.1114, 0.9512], ["O", 0.8477, 0.8682, 0.3722], ["O", 0.959, 0.2435, 0.8424], ["O", 0.729, 0.3008, 0.1927], ["O", 0.8161, 0.0211, 0.6841], ["O", 0.8659, 0.113, 0.4695], ["Zr", 0.0221, 0.8631, 0.4361], ["O", 0.1841, 0.7611, 0.9692], ["O", 0.7276, 0.3638, 0.9363], ["Ti", 0.7044, 0.2453, 0.0363], ["O", 0.0653, 0.4444, 0.8813], ["Zr", 0.8367, 0.9302, 0.9711], ["O", 0.8396, 0.2697, 0.6601], ["O", 0.9834, 0.8676, 0.0627], ["O", 0.6608, 0.8559, 0.9377], ["O", 0.4214, 0.024, 0.2834], ["O", 0.1644, 0.3478, 0.117], ["Ti", 0.4191, 0.4718, 0.3992], ["Ti", 0.6781, 0.4786, 0.4677], ["Zr", 0.8767, 0.4924, 0.9619], ["Ti", 0.8318, 0.1421, 0.7953], ["O", 0.5756, 0.965, 0.7377], ["Ti", 0.8939, 0.3433, 0.2562], ["O", 0.5868, 0.4514, 0.3307], ["O", 0.0188, 0.1088, 0.0883], ["O", 0.52, 0.6752, 0.7586], ["O", 0.0429, 0.0125, 0.324], ["O", 0.9721, 0.4822, 0.5646], ["Ti", 0.216, 0.8616, 0.846], ["O", 0.4763, 0.6341, 0.0027], ["Ti", 0.2481, 0.9949, 0.5395], ["O", 0.0975, 0.8287, 0.7439]]}, "structure_after_r2scan": {"lattice_angstrom": [[11.148, 0.063, 0.099], [0.063, 11.606, -0.177], [0.099, -0.177, 11.089]], "sites_fractional": [["O", 0.5221, 0.2053, 0.3415], ["O", 0.2152, 0.2461, 0.8941], ["O", 0.0553, 0.0039, 0.5379], ["O", 0.1021, 0.81, 0.2265], ["Ti", 0.027, 0.1409, 0.4403], ["Zr", 0.6104, 0.7203, 0.011], ["O", 0.6933, 0.5433, 0.6569], ["Ti", 0.9402, 0.5693, 0.4401], ["O", 0.8619, 0.4707, 0.7945], ["O", 0.4081, 0.0087, 0.4859], ["Ti", 0.7276, 0.8755, 0.2549], ["O", 0.2429, 0.026, 0.6858], ["Zr", 0.2273, 0.7156, 0.3226], ["O", 0.3819, 0.8474, 0.7806], ["O", 0.9546, 0.481, 0.3024], ["Ti", 0.4374, 0.5501, 0.8927], ["Ti", 0.2439, 0.265, 0.5721], ["Ti", 0.7573, 0.2298, 0.527], ["O", 0.6338, 0.7768, 0.6023], ["Ti", 0.9533, 0.9094, 0.7177], ["O", 0.3599, 0.2128, 0.6802], ["Zr", 0.7105, 0.9305, 0.5768], ["O", 0.6569, 0.942, 0.4017], ["Ti", 0.0859, 0.9803, 0.1555], ["O", 0.7863, 0.3479, 0.4223], ["O", 0.3308, 0.4393, 0.985], ["O", 0.7752, 0.5825, 0.4425], ["O", 0.2978, 0.5558, 0.8034], ["O", 0.5257, 0.4356, 0.821], ["O", 0.0482, 0.6877, 0.4221], ["O", 0.6293, 0.3392, 0.5918], ["O", 0.978, 0.6281, 0.0431], ["O", 0.2484, 0.9875, 0.1566], ["Ti", 0.5049, 0.9216, 0.8558], ["O", 0.0625, 0.2513, 0.5666], ["O", 0.9206, 0.3583, 0.0888], ["O", 0.9546, 0.0282, 0.8451], ["O", 0.4421, 0.0789, 0.8577], ["O", 0.6454, 0.764, 0.18], ["O", 0.1858, 0.3757, 0.6924], ["Zr", 0.692, 0.3966, 0.766], ["Ti", 0.5451, 0.3129, 0.2369], ["Ti", 0.2743, 0.4629, 0.14], ["Ti", 0.3911, 0.9096, 0.1593], ["O", 0.4511, 0.8674, 0.01], ["O", 0.6607, 0.2148, 0.7943], ["O", 0.7785, 0.9668, 0.1396], ["Zr", 0.5315, 0.1476, 0.6982], ["O", 0.7435, 0.6106, 0.9823], ["Ti", 0.5257, 0.0511, 0.3889], ["Zr", 0.0637, 0.261, 0.013], ["O", 0.3689, 0.7868, 0.2481], ["O", 0.5437, 0.2523, 0.0783], ["O", 0.5076, 0.5572, 0.53], ["O", 0.2162, 0.139, 0.4551], ["O", 0.8713, 0.8285, 0.8192], ["O", 0.2048, 0.8561, 0.4443], ["O", 0.2989, 0.5751, 0.3915], ["Ti", 0.2797, 0.1097, 0.8265], ["Ti", 0.0896, 0.7275, 0.0747], ["O", 0.2128, 0.9978, 0.9122], ["O", 0.9942, 0.2444, 0.3116], ["O", 0.3952, 0.4056, 0.2409], ["Ti", 0.2249, 0.4248, 0.8486], ["O", 0.8811, 0.8563, 0.5643], ["O", 0.1999, 0.6098, 0.1617], ["O", 0.3331, 0.3579, 0.4848], ["O", 0.6291, 0.1154, 0.5378], ["Ti", 0.5743, 0.6498, 0.658], ["Zr", 0.9972, 0.3764, 0.7007], ["O", 0.779, 0.1198, 0.9605], ["O", 0.8612, 0.8221, 0.3188], ["O", 0.967, 0.2508, 0.8476], ["O", 0.7223, 0.2976, 0.1993], ["O", 0.8136, 0.0378, 0.6851], ["O", 0.8628, 0.1242, 0.4634], ["Zr", 0.0041, 0.8638, 0.4172], ["O", 0.197, 0.7555, 0.9533], ["O", 0.7292, 0.3755, 0.9532], ["Ti", 0.7, 0.2507, 0.0387], ["O", 0.0706, 0.4447, 0.8931], ["Zr", 0.8414, 0.9411, 0.9678], ["O", 0.8388, 0.2753, 0.6678], ["O", 0.9987, 0.8778, 0.0462], ["O", 0.6598, 0.8761, 0.9209], ["O", 0.5044, 0.9948, 0.2362], ["O", 0.1652, 0.3564, 0.1308], ["Ti", 0.4123, 0.4732, 0.4128], ["Ti", 0.6711, 0.4728, 0.4873], ["Zr", 0.8791, 0.5005, 0.9725], ["Ti", 0.8445, 0.1504, 0.8027], ["O", 0.581, 0.9788, 0.7107], ["Ti", 0.8886, 0.3447, 0.2644], ["O", 0.5777, 0.4404, 0.3509], ["O", 0.0376, 0.1123, 0.0833], ["O", 0.5338, 0.6714, 0.8198], ["O", 0.0341, 0.0127, 0.3118], ["O", 0.9783, 0.4879, 0.568], ["Ti", 0.223, 0.8552, 0.8328], ["O", 0.4765, 0.6109, 0.039], ["Ti", 0.2362, 0.9955, 0.5246], ["O", 0.1029, 0.8395, 0.7265]]}, "run_times": ["r²SCAN and HSE06 on the channel's crystal in our DFT code (4 atoms): 11 s on 16 vCPUs (Intel Xeon).", "melt and quench of the insulator on the channel with PET-MAD, 10 runs (285 atoms): 976 to 1,726 s each on 16 vCPUs (AMD EPYC, Intel Xeon).", "r²SCAN relaxation of the stack in our DFT code, 10 runs (375 atoms): 345 to 921 s each on 16 vCPUs (AMD EPYC, Intel Xeon).", "melt, quench and vibrations of the glass with PET-MAD, on its energy's gradient, 6 runs (102 atoms): 3,363 to 4,327 s each on 4 vCPUs (AMD EPYC).", "r²SCAN relaxation of the glass in our DFT code, 6 runs (102 atoms): 132 to 402 s each on 16 vCPUs (AMD EPYC).", "levels of the glass in our DFT code, once with HSE06 and twice with dielectric-dependent PBE0, 6 runs (102 atoms): 235 to 548 s each on 16 vCPUs (AMD EPYC)."]}